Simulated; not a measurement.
{"formula": "C15H13N5O2", "space_group": "Pc", "property": "refractive index and optical absorption", "method": {"name": "r²SCAN+rVV10 by independent particles, moved to HSE06's gap, without excitons, local fields, phonons or spin–orbit coupling", "program": "dft", "known_error": "In our tests on three crystals of molecules or rare-gas atoms the refractive index was 6 to 9% too high, partly because their relaxed cells are denser than the measured ones."}, "notes": ["Local fields, which are strong in a molecule or a molecular ion, would lower the index most along its bonds, and can halve the birefringence, though they hardly changed a carbonate's.", "The onsets rest on HSE06's gap, which is too narrow in such crystals, and leave out excitons, which lower a real edge and so take back much of that error, or reverse it. In our two tests, that gap lay 0.3 and 0.4 eV above the measured edge of absorption.", "The remaining notes are on the crystal's structure and ground state.", "In a crystal of molecules, the gap in r²SCAN+rVV10 was typically 35 to 45% narrower than by G₀W₀ in our tests."], "structure": {"cell": {"a": 10.338, "b": 4.401, "c": 15.752, "beta": 106.68}, "sites": [["C", "2a", 0, 0.0106, 0], ["C", "2a", 0.0002, 0.1162, 0.1505], ["C", "2a", 0.055, 0.1588, 0.0807], ["C", "2a", 0.1849, 0.4641, 0.398], ["C", "2a", 0.1904, 0.3791, 0.8209], ["C", "2a", 0.2844, 0.2633, 0.4414], ["C", "2a", 0.2952, 0.417, 0.7837], ["C", "2a", 0.39, 0.2188, 0.4038], ["C", "2a", 0.3948, 0.3766, 0.3272], ["C", "2a", 0.5167, 0.2061, 0.159], ["C", "2a", 0.5733, 0.3734, 0.2466], ["C", "2a", 0.7259, 0.4465, 0.5481], ["C", "2a", 0.8347, 0.2322, 0.5601], ["C", "2a", 0.8914, 0.1823, 0.4904], ["C", "2a", 0.8905, 0.0779, 0.6411], ["H", "2a", 0.0422, 0.0431, 0.9453], ["H", "2a", 0.0408, 0.234, 0.2129], ["H", "2a", 0.1407, 0.31, 0.0893], ["H", "2a", 0.0994, 0.5017, 0.4235], ["H", "2a", 0.1093, 0.2236, 0.7901], ["H", "2a", 0.2822, 0.1442, 0.5011], ["H", "2a", 0.3006, 0.2915, 0.7256], ["H", "2a", 0.5432, 0.1767, 0.0336], ["H", "2a", 0.5572, 0.3825, 0.7363], ["H", "2a", 0.6816, 0.3301, 0.2718], ["H", "2a", 0.693, 0.4317, 0.9851], ["H", "2a", 0.7667, 0.2658, 0.6922], ["H", "2a", 0.8485, 0.3016, 0.4285], ["O", "2a", 0.4298, 0.0087, 0.1483], ["O", "2a", 0.841, 0.1156, 0.7108], ["N", "2a", 0.4999, 0.0309, 0.4282], ["N", "2a", 0.5108, 0.2756, 0.3124], ["N", "2a", 0.571, 0.0652, 0.3731], ["N", "2a", 0.5715, 0.2884, 0.0944], ["N", "2a", 0.671, 0.5011, 0.1107]], "relaxed_in": "r²SCAN+rVV10", "starting_structure": "a measured one from the Crystallography Open Database"}, "values": {"refractive_index_at_long_wavelengths": 1.83, "electronic_permittivity": 3.34, "refractive_index_at_589_nm": 1.91, "refractive_index_at_589_nm_by_polarisation": {"at 42° from c": 1.77, "along b": 1.81, "at 25° from a": 2.12}, "birefringence_at_long_wavelengths": 0.289, "birefringence_at_589_nm": 0.348, "abbe_number": 13, "onset_of_direct_absorption_at_1_per_μm_eV": 3.79, "onset_above_band_gap_eV": 0.28, "onset_of_direct_absorption_at_10_per_μm_eV": 3.85, "direct_absorption_at_589_nm_per_μm": 0, "efficiency_of_an_ideal_solar_cell_0.5_μm_thick_by_direct_absorption_percent": 0.2}, "ground_state": {"method": "r²SCAN+rVV10", "program": "dft", "energy_above_hull_meV_per_atom": 262, "magnetic_order": "none"}, "notes_on_the_results": {"notes": ["Every transition is moved up by 0.79 eV, which makes the least direct gap 3.79 eV, as in HSE06. The band gap in HSE06 is 3.51 eV, and without phonons nothing is absorbed between the two.", "The transition across r²SCAN+rVV10's least direct gap, at Γ, is weak: its Kane energy 2|p|²/m is 0.29 eV, as a mean over polarisations. Several states lie at each end, and the Kane energy is summed over those at one end. The first transition at that point whose mean Kane energy is 1 eV or more lies 0.40 eV higher. But absorption is strong just above that gap, so the transition across the least direct gap doesn't describe the edge.", "The polarisations' onsets lie close together: their spread, from where one reaches 1 per μm to where all do, is 0.04 eV.", "Up to 11 eV, the mean ε₂, smoothed by 0.1 eV, has 8 peaks, of which the lowest in energy and the most prominent are 5.7 at 4.0 eV, 4.1 at 4.6 eV, 4.5 at 5.1 eV and 2.7 at 6.4 eV.", "The remaining notes are on the crystal's structure and ground state.", "Its volume ends 5% smaller than in the measured structure from which it began. The calculation leaves out thermal and zero-point expansion."]}, "run_times": {"this_property": ["HSE06 single point with band energies (70 atoms, 18 k-points, bands at 7 k-points): 49 s on 32 vCPUs (Intel Xeon).", "r²SCAN+rVV10 single point with independent-particle optics (70 atoms, 24 k-points, 12-point k-mesh for the optics, 277 bands, k·p interpolation between the k-points): 93 s on 16 vCPUs (Intel Xeon).", "r²SCAN+rVV10 single point with independent-particle optics (70 atoms, 24 k-points, 1 k-point for the optics, 98 empty bands): 83 s on 16 vCPUs (Intel Xeon).", "Together these used 73 vCPU-minutes."]}}